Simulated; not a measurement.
{"formula": "YCoZn4", "space_group": "F-43m", "property": "relaxed structure and formation energy", "method": {"name": "r²SCAN", "program": "dft", "known_error": "On magnetic metals in our tests, it missed measured formation enthalpies by 0.08 eV per atom and volumes by 2% on average. Its competing phases and elements may have used any of our builds. Put on one zero, their energies agreed within 0.13 meV per atom in nine of ten, but about one magnetic run in fifty ended in another state."}, "notes": ["A learned potential took the relaxation's first steps, and DFT finished it. No distortion of lower symmetry was looked for, except any that an order of spins or orbitals brings, so the crystal may be unstable against one.", "The hull is built from a list of measured and predicted phases of these elements, in the same method. Most of those were relaxed by a learned potential and then loosely by DFT, which in a few left the potential's cell as it was.", "In our tests the cohesive energies of 22 transition metals missed by 0.4 eV per atom on average, and a compound carries its elements' errors in proportion.", "The formation energy is relative to hcp Y (ferromagnetic in r²SCAN, unlike the real metal; the moments lower that metal by about 40 meV per Y atom), ferromagnetic fcc Co (lower in r²SCAN than its usual form) and hcp Zn.", "Our list of phases has no other structure of this formula, so none was compared.", "r²SCAN puts the magnetic metals Cr, Fe and Co too low in energy beside many of their compounds, so one that has been made can seem unstable, most of all where that element is among its competing phases. In our tests, the formation energies of CoSb, Co₂P, Zr₂Co, HfCo₂, FeGe, FeSi and Cr₃Si lay about 0.1 to 0.2 eV per atom above measured ones, but those of Pt's alloys with Cr or Fe (CrPt₃, FePt, FePt₃ and Fe₃Pt) lay about as far below.", "r²SCAN can give a metal moments that are too large, or that the real one lacks, and can choose the wrong order."], "caution": "Some of these results are doubtful; see the notes after them.", "values": {"formation_energy_eV_per_atom": -0.182, "energy_above_hull_meV_per_atom": 126, "cohesive_energy_eV_per_atom": 2.64, "band_gap_eV": 0.0, "states_at_fermi_level_per_eV_per_atom": 0.08, "unenhanced_sommerfeld_coefficient_mJ_per_K2_per_mol_of_atoms": 0.2, "density_g_per_cm3": 7.31, "volume_Å3_per_atom": 15.51, "magnetic_order": "antiferromagnetic", "kind_of_order_is_decided_in_this_method": true, "net_moment_μB_per_formula_unit": 0.0, "dimensions_of_bonding": 3, "is_polar": false, "nearest_neighbours_Å": {"Zn–Zn": 2.52, "Co–Zn": 2.98, "Y–Zn": 2.98}, "neighbours": {"Y": "12 Zn at 2.98 Å and 4 Co at 3.11 Å", "Co": "12 Zn at 2.98 Å and 4 Y at 3.11 Å", "Zn": "6 Zn (3 at 2.52 and 3 at 2.56 Å), 3 Co at 2.98 Å and 3 Y at 2.98 Å [icosahedron]"}, "lowest_mixture_of_other_formulas": [{"formula": "Y3Zn11", "space_group": "Immm", "share_of_atoms": 0.583, "formation_energy_eV_per_atom": -0.381, "structure_is_from": "the Materials Project"}, {"formula": "YZn5", "space_group": "P6/mmm", "share_of_atoms": 0.25, "formation_energy_eV_per_atom": -0.345, "structure_is_from": "the Materials Project"}, {"formula": "Co", "share_of_atoms": 0.167}], "energy_above_that_mixture_meV_per_atom": 126}, "structure": {"cell": {"a": 7.193}, "sites": [["Y", "4a", 0, 0, 0], ["Co", "4c", 0.25, 0.25, 0.25], ["Zn", "16e", 0.6239, 0.6239, 0.6239]], "relaxed_in": "r²SCAN", "before_relaxation": {"source": "a calculated one from the Alexandria database", "space_group": "F-43m", "cell": {"a": 7.228}, "sites": [["Y", "4a", 0, 0, 0], ["Co", "4c", 0.25, 0.25, 0.25], ["Zn", "16e", 0.6237, 0.6237, 0.6237]]}}, "notes_on_the_results": {"notes": ["The states at the Fermi level are averaged over about 0.1 eV. Its bands overlap so little that this average may be what gives it most of them, so they and the Sommerfeld coefficient are only rough.", "In its magnetic order, a distortion strains the crystal by up to 0.5%, which is averaged out in the structure that is given.", "Any gap is under 0.05 eV, as the valence and conduction bands touch or nearly do."]}, "run_times": {"relaxation_and_ground_state": ["The learned potential PET-OMat, first guess at the structure, which DFT may not use (6 atoms): 6 s on 4 vCPUs (AMD EPYC).", "r²SCAN single point, 9 runs: from 7 s (6 atoms, 5×5×5 k-mesh, spin-polarised) to 36 s (12 atoms, 216 k-points, spin-polarised, light settings) on 4 vCPUs (Intel Xeon), summing to 2.8 min.", "r²SCAN single point, 2 runs (spin-polarised): 15 s (12 atoms, 500 k-points) and 25 s (24 atoms, 128 k-points, light settings) on 16 vCPUs (Intel Xeon).", "r²SCAN relaxation (6 atoms, 432 k-points, spin-polarised, 4 steps): 19 s on 4 vCPUs (Intel Xeon).", "r²SCAN relaxation (12 atoms, 242 k-points, spin-polarised, 4 steps): 13 s on 16 vCPUs (Intel Xeon).", "r²SCAN single point with band energies, 3 runs (12 atoms, 500 k-points, spin-polarised): from 12 s (bands at 34 k-points) to 1.9 min (bands at 397 k-points) on 16 vCPUs, summing to 2.9 min.", "Together these used 74 vCPU-minutes."]}}